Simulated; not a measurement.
{"formula": "KPb2NpBr8", "space_group": "P2/m", "property": "relaxed structure and formation energy", "method": {"name": "r²SCAN+rVV10", "program": "dft", "known_error": "On compounds of Pa to Cm in our tests, with or without rVV10, it missed over 50 measured formation enthalpies by 0.07 to 0.08 eV per atom and 147 volumes by 2.2% on average."}, "notes": ["A learned potential took the relaxation's first steps, and DFT finished it. No distortion of lower symmetry was looked for, except any that an order of spins or orbitals brings, so the crystal may be unstable against one.", "The values with spin–orbit coupling rest on a further run, with no atom moved and the spins started along c. All the others leave it out. With Pa to Cm we haven't tested the coupling's effect on the formation energy against measurement, and it can differ much between functionals and between programs.", "The hull is built from a list of measured and predicted phases of these elements, in the same method. Most of those were relaxed by a learned potential and then loosely by DFT, which in a few left the potential's cell as it was.", "In our tests the cohesive energies of Th to Cm missed by up to 1 eV per atom.", "Without spin–orbit coupling, which lowers free atoms of Tl, Pb, Bi and Po, the cohesive energy is too high.", "A label such as Br1 counts that element's sites, in the structure's order.", "The formation energy is relative to bcc K, fcc Pb, α-Np and solid Br₂.", "Our list of phases has no other structure of this formula, so none was compared.", "A partly filled 5f shell has several states in r²SCAN, and a calculation can end in one that is up to 0.1 eV per atom above the lowest, with another gap and another ranking of the magnetic orders.", "The moments on neptunium are the spins alone, without the orbital moment, which opposes the spin and is usually as large or larger. The real moments on neptunium, and their order, may be quite different, or they may vanish.", "Neptunium has no stable isotope, so this crystal is radioactive.", "With spin–orbit coupling a gap in r²SCAN+rVV10 is usually too narrow, so it needn't be nearer the real one than the gap without.", "r²SCAN+rVV10 can choose the wrong magnetic order, or give one to a crystal that really has none."], "caution": "Some of these results are doubtful; see the notes after them.", "structure": {"cell": {"a": 6.882, "b": 9.072, "c": 7.048, "beta": 90.62}, "sites": [["K", "1a", 0, 0, 0], ["Pb", "2l", 0.5, 0.246, 0.5], ["Np", "1b", 0, 0.5, 0], ["Br", "2m", 0.2553, 0, 0.6269], ["Br", "2n", 0.2344, 0.5, 0.6576], ["Br", "4o", 0.2573, 0.2732, 0.1413]], "relaxed_in": "r²SCAN+rVV10", "before_relaxation": {"source": "a calculated one from the Alexandria database", "space_group": "P2/m", "cell": {"a": 6.99, "b": 9.248, "c": 7.24, "beta": 90.76}, "sites": [["K", "1a", 0, 0, 0], ["Pb", "2l", 0.5, 0.2469, 0.5], ["Np", "1b", 0, 0.5, 0], ["Br", "2m", 0.2675, 0, 0.6338], ["Br", "2n", 0.2439, 0.5, 0.6745], ["Br", "4o", 0.2447, 0.2776, 0.1533]]}}, "values": {"formation_energy_eV_per_atom": -1.45, "energy_above_hull_meV_per_atom": 73, "cohesive_energy_eV_per_atom": 3.44, "band_gap_eV": 1.85, "gap_is_direct": false, "least_direct_gap_eV": 1.89, "density_g_per_cm3": 5.02, "volume_Å3_per_atom": 36.66, "magnetic_order": "ferromagnetic", "kind_of_order_is_decided_in_this_method": false, "net_moment_μB_per_formula_unit": 4.0, "formation_energy_with_spin_orbit_eV_per_atom": -1.382, "band_gap_with_spin_orbit_eV": 1.17, "dimensions_of_bonding": 3, "is_polar": false, "nearest_neighbours_Å": {"Np–Br": 2.89, "Pb–Br": 2.94, "K–Br": 3.18}, "neighbours": {"K": "6 Br (2 at 3.18 and 4 at 3.20 Å) [KBr₆ octahedron, angles 78 to 102°]", "Pb": "6 Br (2 at 2.94, 2 at 3.02 and 2 at 3.15 Å) [PbBr₆ octahedron, angles 81 to 97°]", "Np": "6 Br (4 at 2.89 and 2 at 2.92 Å) [NpBr₆ octahedron, angles 87 to 93°]", "Br1": "2 Pb at 2.94 Å and 1 K at 3.18 Å", "Br2": "1 Np at 2.92 Å and 2 Pb at 3.15 Å", "Br3": "1 Np at 2.89 Å, 1 Pb at 3.02 Å and 1 K at 3.20 Å"}, "lowest_mixture_of_other_formulas": [{"formula": "KPb2Br5", "space_group": "P2_1/c", "share_of_atoms": 0.667, "formation_energy_eV_per_atom": -1.308, "structure_is_from": "the Materials Project"}, {"formula": "NpBr3", "space_group": "P6_3/m", "share_of_atoms": 0.333, "formation_energy_eV_per_atom": -1.952, "structure_is_from": "the Materials Project"}], "energy_above_that_mixture_meV_per_atom": 73}, "notes_on_the_results": {"notes": ["The lowest orders that were compared lie within 1 meV per magnetic atom of each other, so in this method the crystal would order only below about 10 K, if at all, unless other pairs of spins couple more strongly.", "Through its 6 Br, Pb shares edges with 2 Pb, and corners with 4 Np. Through its 6 Br, Np shares corners with 8 Pb. That count leaves out K.", "The magnetic order is undecided, since the lowest states are too close to rank with confidence.", "The band gap is indirect, from the zone-boundary point k = (0.5, 0.5, 0) to a point near k = (0.17, 0, −0.17). Both edges of the gap belong to the majority spin. The least direct gap within one spin lies at Γ. r²SCAN puts the filled 5f levels of neptunium too high and the empty ones too low, so the real gap may be much wider than r²SCAN's, as it was by 1.5 to 2 eV in our tests of three dioxides. Here k is in the reciprocal axes of the conventional cell."]}, "run_times": {"relaxation_and_ground_state": ["The learned potential PET-OMat, first guess at the structure, which DFT may not use (12 atoms): 12 s on 4 vCPUs (AMD EPYC).", "r²SCAN+rVV10 single point, 3 runs (12 atoms, spin-polarised): from 69 s (16 k-points, light settings) to 2.1 min (24 k-points) on 4 vCPUs (Intel Xeon), summing to 4.5 min.", "r²SCAN+rVV10 single point, 8 runs (spin-polarised, light settings): from 37 s (24 atoms, 8 k-points) to 3.3 min (48 atoms, 4 k-points) on 16 vCPUs (Intel Xeon), summing to 9.0 min.", "r²SCAN+rVV10 relaxation, 4 runs (spin-polarised): from 2.2 min (12 atoms, 96 k-points, 2 steps) to 12 min (24 atoms, 48 k-points, 6 steps) on 16 vCPUs (Intel Xeon), summing to 24 min.", "r²SCAN+rVV10 relaxation (24 atoms, 54 k-points, spin-polarised, 2 steps): 4.7 min on 32 vCPUs (Intel Xeon).", "r²SCAN+rVV10 single point with band energies, 3 runs (12 atoms, spin-polarised): from 55 s (16 k-points, bands at 17 k-points) to 2.5 min (96 k-points, bands at 65 k-points) on 16 vCPUs (Intel Xeon), summing to 4.9 min.", "r²SCAN+rVV10+SOC single point with band energies, 2 runs (12 atoms, 16 k-points): 17 min (bands at 17 k-points) and 26 min (with a search for the band edges over many further k-points) on 16 vCPUs (Intel Xeon).", "Together these used 24 vCPU-hours."]}}